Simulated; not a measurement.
{"formula": "ZnNiScO4", "space_group": "C2/c", "property": "lattice thermal conductivity", "of": {"temperature_K": 300}, "method": {"name": "the phonons' Boltzmann equation with three-phonon, four-phonon and isotope scattering but none by spins, and wave-like tunnelling between branches, on forces from r²SCAN+U", "program": "The DFT code, phono3py 4.13 and FourPhonon 1.3, with our own scripts for the force constants", "known_error": "In our test of r²SCAN near 300 K on 44 crystals that are bonded in three dimensions, it lay typically 13% above single crystals' measured values and 50% above polycrystals', and one in ten was off by a factor of 2. None of those was a metal or a magnet, or held hydrogen."}, "notes": ["The conductivity is a mean over directions, for the perfect lattice as it is at 0 K, whether or not that survives to this temperature.", "The force constants were fitted to the forces in 50 randomly displaced supercells, with Born charges found by perturbation theory with PBEsol+U, on the crystal as relaxed in that, with a U of 6.2 eV on Ni.", "The forces are those of the antiferromagnetic state that was calculated, at 0 K. Heat that the spins carry is left out, and so is their scattering of phonons. That scattering would lower the lattice's part, above all where the spins are disordered. In our test at 300 K, MnF₂, MnO and MnTe, and NiO and Fe₂O₃ with a U, came out at 0.7 to 1.4 times their measured conductivities, but Cr₂O₃ at 3.4 times.", "The strongest bonds set the cubic forces' share, which says little of a loosely held atom.", "The carriers' medians are weighted by the heat that each mode carries, and that of the free path needn't be the product of the other two. These medians follow whichever modes still carry the heat, so more scattering can raise them.", "Branches are counted from the lowest at each wavevector.", "The phonons' mesh has 630 wavevectors, and a listed mode's share of the heat is that of all its equivalent wavevectors together. The modes nearest Γ also stand for the longer waves that the mesh misses, so their shares, and those of the lowest frequencies, depend on the mesh.", "Tunnelling between branches is in the conductivity, and is left out of the shares of the heat and of the medians.", "The crystal is taken as perfectly ordered, and any mixing of its elements on one kind of site, as in a solid solution, would usually lower the conductivity, and greatly if their masses differ widely.", "An element's sites are numbered in the order in which the structure lists them.", "The heat capacity and the diffusivity too are the vibrations' alone.", "Wavevectors q are in the reciprocal axes of the conventional cell.", "The remaining notes are on the crystal's structure and ground state.", "In our tests on oxides, the gap in r²SCAN with a U missed measured ones by 0.5 eV on average, and was about as often too wide as too narrow.", "r²SCAN+U can choose the wrong magnetic order, or give one to a crystal that really has none.", "With a U, an order of the d orbitals can distort a crystal far more than it really does."], "caution": "The crystal's structure or ground state is in some doubt; see the notes after the results.", "structure": {"cell": {"a": 8.385, "b": 8.226, "c": 6.03, "beta": 133.01}, "sites": [["Zn", "4e", 0, 0.3657, 0.25], ["Ni", "4a", 0, 0, 0], ["Sc", "4c", 0.25, 0.25, 0], ["O", "8f", 0.0088, 0.2316, 0.5258], ["O", "8f", 0.2268, 0.0018, 0.4919]], "relaxed_in": "r²SCAN+U (U = 2.4 eV on Ni)", "starting_structure": "a calculated one from the Alexandria database"}, "values": {"conductivity_W_per_m_K": 15, "conductivity_by_axis_W_per_m_K": {"a": 16, "b": 16, "c": 13}, "principal_conductivities_W_per_m_K": [13, 16, 17], "isotopically_pure_conductivity_W_per_m_K": 16, "conductivity_in_100_nm_grains_W_per_m_K": 7.5, "conductivity_by_axis_within_one_100_nm_grain_W_per_m_K": {"a": 8.4, "b": 7.3, "c": 6.5}, "frequency_below_which_heat_is_carried_in_100_nm_grains_cm-1": {"50%": 92, "90%": 244}, "percent_of_heat_by_the_lowest_three_branches_in_100_nm_grains": 70, "lattice_thermal_diffusivity_mm2_per_s": 5.3, "isochoric_heat_capacity_MJ_per_m3_K": 2.92, "heat_carriers": {"median_free_path_nm": 120, "median_speed_km_per_s": 3.6, "median_lifetime_ps": 30, "percent_of_heat_capacity_that_carries_half_the_heat": 0.5}, "frequency_below_which_heat_is_carried_cm-1": {"50%": 66, "90%": 188}, "percent_of_heat_by_frequency_cm-1": {"0 to 25": 8, "25 to 50": 30, "50 to 75": 24, "75 to 100": 16, "100 to 125": 8, "125 to 150": 2, "150 to 175": 1, "175 to 200": 2, "200 to 225": 2, "225 to 250": 2, "over 250": 4}, "percent_of_heat_by_branch": {"1": 31, "2": 38, "3": 17, "4": 1, "5": 1, "6": 1, "7 to 42": 12}, "modes_that_carry_the_most_heat": [{"branch": 1, "at": "q = (0, 1/7, 0)", "equivalent_wavevectors": 2, "frequency_cm-1": 23, "speed_km_per_s": 3.9, "lifetime_ps": 400, "percent_of_heat": 4.3}, {"branch": 2, "at": "q = (0, 1/7, 0)", "equivalent_wavevectors": 2, "frequency_cm-1": 24, "speed_km_per_s": 4.2, "lifetime_ps": 290, "percent_of_heat": 3.7}, {"branch": 1, "at": "q = (0, 0, 1/9)", "equivalent_wavevectors": 2, "frequency_cm-1": 33, "speed_km_per_s": 3.8, "lifetime_ps": 180, "percent_of_heat": 3.2}, {"branch": 2, "at": "q = (1/5, 0, −1/9)", "equivalent_wavevectors": 2, "frequency_cm-1": 33, "speed_km_per_s": 4.0, "lifetime_ps": 150, "percent_of_heat": 2.9}, {"branch": 2, "at": "q = (0, 1/7, 1/9)", "equivalent_wavevectors": 4, "frequency_cm-1": 42, "speed_km_per_s": 4.0, "lifetime_ps": 89, "percent_of_heat": 2.7}, {"branch": 3, "at": "q = (0, 1/7, 0)", "equivalent_wavevectors": 2, "frequency_cm-1": 39, "speed_km_per_s": 6.6, "lifetime_ps": 82, "percent_of_heat": 2.6}, {"branch": 3, "at": "q = (1/5, 1/7, −1/9)", "equivalent_wavevectors": 4, "frequency_cm-1": 71, "speed_km_per_s": 6.8, "lifetime_ps": 31, "percent_of_heat": 2.6}, {"branch": 2, "at": "q = (1/5, 1/7, −1/9)", "equivalent_wavevectors": 4, "frequency_cm-1": 39, "speed_km_per_s": 4.0, "lifetime_ps": 71, "percent_of_heat": 2.0}], "heat_capacity_weighted_anharmonic_linewidth_percent_of_frequency": 1.5, "cubic_forces_at_classical_thermal_displacements_percent_of_harmonic": 17, "four_phonon_percent_of_heat_carrying_phonons_scattering": 4, "tunnelling_percent_of_conductivity": 3}, "ground_state": {"method": "r²SCAN+U", "program": "dft", "energy_above_hull_meV_per_atom": 55, "magnetic_order": "antiferromagnetic", "kind_of_order_is_decided_in_this_method": false}, "notes_on_the_results": {"notes": ["The direction of the lowest principal value lies 19° from c.", "The conductivity would be 4% higher without four-phonon scattering, and unchanged in the relaxation-time approximation.", "Our own correction for the longest sound waves, which phono3py's mesh samples poorly, gives 15% of the conductivity.", "The grains' walls are taken to scatter every phonon. The conductivity in grains includes 0.42 W/(m K) of tunnelling, which was calculated again with the walls' scattering added to the modes' widths. The values by axis within one grain include tunnelling.", "By the fitted force constants, the lowest optical mode at Γ is 130 cm⁻¹, with 42% of its kinetic energy on Sc, 25% on Zn, 20% on Ni and 13% on O (11% on O2); and the lowest mode of the waves that double the cell, at q = (1/2, 1/2, 1/2), is 86 cm⁻¹, with 34% of its kinetic energy on Sc, 28% on Zn, 24% on O (12% on O2 and 12% on O1) and 14% on Ni. A mode can be low because its atoms are heavy, so these shares needn't show which atom is held most loosely.", "A separate calculation of its harmonic spectrum, by frozen waves, found no imaginary mode at its own wavevectors.", "The remaining notes are on the crystal's structure and ground state.", "The crystal's relaxation began in space group Imma with 14 atoms in the primitive cell, and didn't keep that symmetry.", "The magnetic order is undecided, since the lowest states are too close to rank with confidence.", "The gap depends on the order: in r²SCAN+U and on the same k-points, another state, with a net moment of 1.0 μB per formula unit, has a gap that is 0.20 eV narrower."]}, "run_times": {"this_property": ["Drawing of randomly displaced supercells: 3 s on 4 vCPUs (AMD EPYC).", "r²SCAN+U single point, 54 runs (spin-polarised): from 43 s (84 atoms, 2×2×2 k-mesh) to 3.9 min (140 atoms, 12 k-points) on 16 vCPUs (AMD EPYC), summing to 85 min.", "PBEsol+U single point, 5 runs (spin-polarised): from 15 s (28 atoms, 32 k-points) to 36 s (28 atoms, 147 k-points) on 16 vCPUs (AMD EPYC), summing to 1.9 min.", "PBEsol+U search for the lowest filling of the orbitals (28 atoms, 8 k-points, spin-polarised, light settings): 46 s on 4 vCPUs (AMD EPYC).", "PBEsol+U relaxation (28 atoms, 72 k-points, spin-polarised, 7 steps): 82 s on 16 vCPUs (AMD EPYC).", "PBEsol+U single point with band energies, 3 runs (14 atoms, 245 k-points, spin-polarised): from 16 s (bands at 39 k-points) to 23 s (bands at 423 k-points) on 16 vCPUs (AMD EPYC), summing to 56 s.", "PBEsol+U DFPT permittivity and Born charges with their ground state (14 atoms, 245 k-points, 8×8×8 k-mesh for the density and further k-points of its own for the field's response, spin-polarised): 10 min on 16 vCPUs (AMD EPYC).", "phono3py and FourPhonon, phonon Boltzmann transport with three-phonon scattering and randomly sampled four-phonon processes, after a fit of force constants to given forces (14 atoms, 630 three-phonon q-points): 7.2 min on 16 vCPUs (AMD EPYC).", "Together these used 28 vCPU-hours."]}}